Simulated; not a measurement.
{"formula": "La8In2Ga", "space_group": "Immm", "property": "relaxed structure and formation energy", "method": {"name": "r²SCAN", "program": "dft", "known_error": "On alloys and other crystals with few anions or none in our tests, it missed measured formation enthalpies by 0.05 eV per atom and volumes by 1.5% on average. Its competing phases and elements may have used any of our builds. Put on one zero, their energies agreed within 0.13 meV per atom in nine of ten, but about one magnetic run in fifty ended in another state."}, "notes": ["A learned potential took the relaxation's first steps, and DFT finished it. No distortion of lower symmetry was looked for, except any that an order of spins or orbitals brings, so the crystal may be unstable against one.", "The hull is built from a list of measured and predicted phases of these elements, in the same method. Most of those were relaxed by a learned potential and then loosely by DFT, which in a few left the potential's cell as it was.", "The states at the Fermi level are averaged over about 0.1 eV.", "A label such as La1 counts that element's sites, in the structure's order.", "The formation energy is relative to double hcp La, tetragonal In and α-Ga.", "Our list of phases has no other structure of this formula, so none was compared."], "caution": "Some of these results are doubtful; see the notes after them.", "values": {"formation_energy_eV_per_atom": -0.362, "energy_above_hull_meV_per_atom": 59, "cohesive_energy_eV_per_atom": 3.91, "band_gap_eV": 0.0, "states_at_fermi_level_per_eV_per_atom": 1.09, "unenhanced_sommerfeld_coefficient_mJ_per_K2_per_mol_of_atoms": 2.57, "density_g_per_cm3": 6.51, "volume_Å3_per_atom": 32.7, "magnetic_order": "antiferromagnetic", "kind_of_order_is_decided_in_this_method": false, "net_moment_μB_per_formula_unit": 0.0, "dimensions_of_bonding": 3, "is_polar": false, "nearest_neighbours_Å": {"La–Ga": 3.11, "La–La": 3.31, "La–In": 3.37}, "neighbours": {"La1": "2 Ga at 3.34 Å, 8 La at 3.67 to 3.98 Å and 2 In at 3.73 Å", "La2": "8 La (2 at 3.31, 4 at 3.58 and 2 at 3.98 Å) and 4 In (2 at 3.40 and 2 at 3.73 Å)", "La3": "1 Ga at 3.11 Å, 7 La at 3.31 to 3.96 Å and 3 In (2 at 3.37 and 1 at 3.67 Å)", "In": "12 La at 3.37 to 3.73 Å [anticuboctahedron]", "Ga": "8 La (4 at 3.11 and 4 at 3.34 Å) [cube]"}, "lowest_mixture_of_other_formulas": [{"formula": "La3In", "space_group": "P6_3/mmc", "share_of_atoms": 0.727, "formation_energy_eV_per_atom": -0.392, "structure_is_by_analogy": true}, {"formula": "La5Ga3", "space_group": "P4/ncc", "share_of_atoms": 0.182, "formation_energy_eV_per_atom": -0.557, "structure_is_from": "the Materials Project"}, {"formula": "La3Ga", "space_group": "P2_1/c", "share_of_atoms": 0.091, "formation_energy_eV_per_atom": -0.38, "structure_is_from": "our own calculations"}], "energy_above_that_mixture_meV_per_atom": 59}, "structure": {"cell": {"a": 5.53, "b": 7.444, "c": 17.477}, "sites": [["La", "4g", 0, 0.2519, 0], ["La", "4i", 0, 0, 0.2012], ["La", "8l", 0, 0.2343, 0.3623], ["In", "4j", 0.5, 0, 0.3147], ["Ga", "2b", 0, 0.5, 0.5]], "relaxed_in": "r²SCAN", "before_relaxation": {"source": "a calculated one from the Alexandria database", "space_group": "Immm", "cell": {"a": 5.533, "b": 7.415, "c": 17.454}, "sites": [["La", "4g", 0, 0.2561, 0], ["La", "4i", 0, 0, 0.1983], ["La", "8l", 0, 0.2352, 0.3621], ["In", "4j", 0.5, 0, 0.315], ["Ga", "2b", 0, 0.5, 0.5]]}}, "notes_on_the_results": {"notes": ["The La₃In in the mixture lies 6 meV per atom below a measured form, which is in space group Pm-3m (COD 1538828).", "The magnetic order is undecided, since the lowest states are too close to rank with confidence. DFT often gives a metal weak moments that the real one lacks, so this one's may not be real."]}, "run_times": {"relaxation_and_ground_state": ["The learned potential PET-MAD, first guess at the structure, which DFT may not use (11 atoms): 17 s on 4 vCPUs (AMD EPYC).", "r²SCAN single point, 4 runs (11 atoms): from 26 s (96 k-points, light settings) to 4.9 min (96 k-points, spin-polarised, light settings) on 4 vCPUs (Intel Xeon), summing to 7.2 min.", "r²SCAN single point, 13 runs (spin-polarised): from 17 s (22 atoms, 64 k-points, light settings) to 3.1 min (22 atoms, 144 k-points) on 16 vCPUs, summing to 11 min.", "r²SCAN relaxation (11 atoms, 135 k-points, spin-polarised, 6 steps): 47 s on 16 vCPUs (AMD EPYC).", "r²SCAN single point with band energies (22 atoms, 144 k-points, bands at 102 k-points, spin-polarised): 7.8 min on 16 vCPUs (Intel Xeon).", "Together these used 5.6 vCPU-hours."]}}